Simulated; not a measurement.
{"formula": "Cs2PdBi2", "space_group": "Cmcm", "property": "phonon spectrum", "method": {"name": "harmonic phonons by finite displacements in r²SCAN+rVV10", "program": "The DFT code for the forces and phonopy 4.13 for the interpolation, with our own scripts for the force constants and sums", "known_error": "In our tests of r²SCAN on insulators without moments, the highest optical frequency at Γ, without any longitudinal shift, was typically 1.3% from the measured one (91 crystals) and the entropy at 298 K 1.2% (62), with nine in ten within about 6 and 4%, but one soft polar mode was 30% too low."}, "notes": ["The force constants are from frozen waves at 6 distinct wavevectors, on a superlattice that is at least 13 Å across.", "The LO–TO splitting is from Born charges and ε∞ found by perturbation theory with r²SCAN.", "The sums over the modes are given whether or not the crystal survives to each temperature, and leave out anharmonicity and thermal expansion.", "An instability between the calculated wavevectors could be missed, as could a weak one to a uniform strain.", "The Debye temperature is that of a Debye spectrum with the same mean frequency, and can lie far from the usual one, which rests on the sound waves.", "The dispersion's lines are in the reciprocal axes of the conventional cell, and run from Γ up to the wave that doubles the primitive cell. A point with * is interpolated, which is least sure for the lowest branches, and can make a real mode imaginary. At ζ = 0 the longitudinal modes have their shift for that direction.", "Wavevectors q are in the reciprocal axes of the conventional cell. After ≡ comes the shortest equivalent one.", "The vibrations are calculated without spin–orbit coupling, which can shift them with such heavy atoms."], "caution": "Some of these results are doubtful; see the notes after them.", "values": {"has_imaginary_modes": null, "highest_frequency_cm-1": 194, "optical_frequencies_at_gamma_cm-1": [28, 28, 30, 36, 41, 43, 45, 47, 47, 55, 57, 58, 63, 67, 67, 75, 75, 77, 86, 89, 91, 108, 110, 110, 144, 182, 194], "frequencies_at_zone_boundary_cm-1": {"q = (1, 0, 0) ≡ (0, 1, 0)": [3, 16, 22, 26, 27, 31, 36, 37, 41, 47, 50, 51, 55, 55, 59, 66, 66, 69, 77, 77, 77, 84, 87, 90, 109, 111, 112, 144, 182, 194], "q = (1, 0, 1/2) ≡ (0, 1, 1/2)": [8, 8, 24, 24, 29, 29, 39, 39, 43, 43, 45, 45, 54, 54, 65, 65, 68, 68, 78, 78, 81, 81, 87, 87, 110, 110, 125, 125, 191, 191], "q = (1/2, 1/2, 1/2)": [14, 14, 25, 25, 30, 30, 39, 39, 47, 47, 51, 51, 51, 51, 58, 58, 66, 66, 78, 78, 81, 81, 87, 87, 112, 112, 127, 127, 191, 191], "q = (1/2, 1/2, 0)": [16, 16, 18, 24, 27, 33, 36, 44, 49, 49, 49, 49, 54, 58, 60, 61, 64, 67, 73, 75, 78, 85, 87, 92, 110, 112, 115, 145, 182, 194], "q = (0, 0, 1/2)": [19, 19, 25, 25, 30, 30, 38, 38, 42, 42, 46, 46, 50, 50, 62, 62, 69, 69, 77, 77, 84, 84, 85, 85, 111, 111, 126, 126, 191, 191]}, "dispersion_cm-1": {"(ζ, 0, 0)": {"ζ = 0": [0, 0, 0, 28, 30, 31, 36, 41, 43, 45, 47, 53, 55, 57, 58, 63, 67, 68, 75, 75, 77, 86, 89, 91, 108, 110, 115, 144, 182, 194], "ζ = 1/2*": [15, 18, 22, 23, 28, 29, 37, 42, 47, 48, 50, 51, 55, 58, 59, 62, 63, 70, 74, 75, 78, 83, 87, 92, 110, 113, 115, 145, 182, 194], "ζ = 1": [3, 16, 22, 26, 27, 31, 36, 37, 41, 47, 50, 51, 55, 55, 59, 66, 66, 69, 77, 77, 77, 84, 87, 90, 109, 111, 112, 144, 182, 194]}, "(0, ζ, 0)": {"ζ = 0": [0, 0, 0, 28, 28, 30, 36, 41, 43, 45, 47, 48, 55, 57, 62, 63, 67, 67, 75, 75, 77, 89, 90, 91, 108, 110, 112, 144, 182, 194], "ζ = 1/2*": [11, 13, 16, 21, 28, 31, 39, 40, 43, 46, 46, 48, 54, 57, 58, 66, 68, 71, 72, 76, 77, 88, 88, 91, 109, 111, 112, 144, 182, 194], "ζ = 1": [3, 16, 22, 26, 27, 31, 36, 37, 41, 47, 50, 51, 55, 55, 59, 66, 66, 69, 77, 77, 77, 84, 87, 90, 109, 111, 112, 144, 182, 194]}, "(0, 0, ζ)": {"ζ = 0": [0, 0, 0, 28, 28, 30, 36, 43, 43, 45, 47, 47, 55, 58, 60, 63, 67, 67, 75, 77, 78, 86, 89, 91, 108, 110, 110, 144, 183, 194], "ζ = 1/4*": [11, 15, 23, 26, 26, 30, 38, 39, 40, 44, 46, 47, 51, 53, 64, 65, 67, 69, 72, 80, 82, 84, 85, 89, 110, 111, 115, 138, 186, 193], "ζ = 1/2": [19, 19, 25, 25, 30, 30, 38, 38, 42, 42, 46, 46, 50, 50, 62, 62, 69, 69, 77, 77, 84, 84, 85, 85, 111, 111, 126, 126, 191, 191]}}, "density_of_states": {"bin_width_cm-1": 10, "percent_of_modes": [1, 7, 10, 8, 12, 12, 10, 8, 11, 1, 1, 8, 1, 1, 1, 0, 0, 0, 3, 4]}, "mean_frequency_cm-1": 70, "mean_frequency_by_element_cm-1": {"Cs": 52, "Pd": 103, "Bi": 72}, "debye_temperature_of_the_mean_frequency_K": 135, "widest_gap_cm-1": 37, "branch_groups": [{"branches": 24, "range_cm-1": [0, 92], "kinetic_energy_percent": {"Cs": 50, "Bi": 37, "Pd": 13}}, {"branches": 4, "range_cm-1": [108, 145], "kinetic_energy_percent": {"Bi": 64, "Pd": 36}}, {"branches": 2, "range_cm-1": [182, 194], "kinetic_energy_percent": {"Pd": 77, "Bi": 23}}], "zero_point_energy_meV_per_atom": 13.1, "vibrational_free_energy_meV_per_atom": {"50 K": 9, "100 K": -3, "200 K": -45, "298 K": -98, "600 K": -307, "1000 K": -643}, "vibrational_entropy_J_per_K_mol_atoms": {"50 K": 16.8, "100 K": 31.0, "200 K": 47.3, "298 K": 57.0, "600 K": 74.3, "1000 K": 87.1}, "isochoric_heat_capacity_J_per_K_mol_atoms": {"50 K": 17.8, "100 K": 22.4, "200 K": 24.2, "298 K": 24.6, "600 K": 24.9, "1000 K": 24.9}, "isochoric_specific_heat_at_298_K_J_per_g_K": 0.156, "mean_on_site_force_constant_N_per_m": {"Cs": 24, "Pd": 88, "Bi": 89}, "rms_displacement_along_one_axis_at_298_K_Å": null, "rms_displacement_along_one_axis_at_0_K_Å": null, "rms_displacement_by_axis_at_298_K_Å": null}, "structure": {"cell": {"a": 7.584, "b": 15.172, "c": 6.929}, "sites": [["Cs", "4c", 0, 0.1933, 0.25], ["Cs", "4c", 0, 0.6081, 0.25], ["Pd", "4a", 0, 0, 0], ["Bi", "8g", 0.195, 0.8986, 0.25]], "relaxed_in": "r²SCAN+rVV10", "starting_structure": "a calculated one from the Materials Project"}, "ground_state": {"method": "r²SCAN+rVV10", "program": "dft", "energy_above_hull_meV_per_atom": 0, "magnetic_order": "none"}, "notes_on_the_results": {"notes": ["The mode of 3 cm⁻¹ at the zone-boundary point q = (1, 0, 0) ≡ (0, 1, 0) is within the calculation's noise of zero, and so might be imaginary.", "The optical frequencies at Γ are without the shift of the longitudinal modes, which takes none above the highest.", "The zone's boundary is listed only where a wave doubles the cell. The softest mode there has 45% of its kinetic energy on Cs, 42% on Bi and 14% on Pd. Cs moves furthest.", "A mode at Γ or on the zone's boundary is too soft, beside the calculation's noise, to be sure of its frequency or that it's real, so the displacements are unsettled and may be far off, and the sums at 50 to 200 K are less sure than the rest.", "The remaining notes are on the crystal's structure and ground state.", "Spin–orbit coupling narrows the gap in r²SCAN+rVV10 little, if at all. In our tests on such compounds of Pb, Bi or Po, that gap was typically 20 to 30% narrower than HSE06's, which may itself be too wide."]}, "run_times": {"this_property": ["r²SCAN+rVV10 single point (10 atoms, 128 k-points): 22 s on 4 vCPUs (AMD EPYC).", "r²SCAN+rVV10 single point, 47 runs: from 16 s (10 atoms, 128 k-points) to 52 s (20 atoms, 64 k-points) on 16 vCPUs (AMD EPYC), summing to 29 min.", "r²SCAN DFPT permittivity and Born charges with their ground state (10 atoms, 72 k-points, 270-point k-mesh for the density and further k-points of its own for the field's response): 94 s on 16 vCPUs (AMD EPYC).", "phonopy, phonon spectrum and thermal properties from given force constants (10 atoms): 3 s on 4 vCPUs (AMD EPYC).", "phonopy, phonon density of states from given force constants (10 atoms): 2 s on 4 vCPUs (AMD EPYC).", "phonopy, phonon dispersion from given force constants (10 atoms): 2 s on 4 vCPUs (AMD EPYC).", "Together these used 8.3 vCPU-hours."]}}